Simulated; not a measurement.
{"title": "Diffusion of Nb through TiB₂, by Ti vacancies", "series": ["Guests in TiB₂, on the Ti site", "Nb in conducting borides, oxides and phosphides, on a metal's site"], "method": "Plane-wave PAW DFT in our DFT code, in a neutral periodic cell of the ideal crystal, of fixed size, at 0 K, with no zero-point energy or spin–orbit coupling. The learned potential PET-OMat-S 1.0 proposed starting structures, and gives none of the values. r²SCAN relaxed them with quicker settings: a 2×2×2 k-mesh, a smearing of 0.2 eV, coarser grids, larger cores for a host's late metals, and plane waves that fade out around 390 eV. r²SCAN's energies are single points at those structures, on a 6×6×5 mesh (interpolated from a coarser one) with that cutoff at 390 eV and a search for lower electronic and magnetic states, and are extrapolated from a smearing of 0.1 eV to none. PBEsol, RPBE and optB86b-vdW gave single points on the coarse mesh, with spin only where r²SCAN has moments and with those structures stretched to each one's own lattice, and take r²SCAN's correction for the mesh.", "search": "The potential found 7 forms and tried 33 paths between them. r²SCAN then made 8 relaxations, screened the saddles that could matter by single points, and made 3 climbing-image elastic bands, from bent starts. No saddle's vibrations were calculated. The search allows one vacancy, within 5.5 Å of the guest, and at most one host atom on a wrong site, so it leaves out clusters of vacancies. This is diffusion through the perfect lattice, while in a real film grain boundaries are often much faster.", "definitions": "The migration barrier is the highest saddle of the lowest path found on which the guest can travel without end, over the defect's lowest form. The pair has to travel as a whole, so the vacancy must also get round the guest, or leave it and come back. A binding energy is positive where the two attract. The activation energies are the highest saddle over the lone guest on its site, with and without the cost of making the vacancy, and hold at low temperature while few guests are paired. But where a vacancy costs less than the binding energy, most guests on these sites are paired in equilibrium, so the one with equilibrium vacancies counts from the pair, and equals the migration barrier. Clusters aren't allowed for. A guest that prefers another sort of site has to pay that difference too. A removed host atom goes to a reservoir at either of two limits. Each is where the host meets that pure element (hexagonal close-packed Ti; α-rhombohedral B) or, if that comes first, where the other element's vacancies cost nothing. Each method has its own limits, which are named as in r²SCAN. These are outer bounds, which ignore antisites, the host's other compounds and any that the guest would form. A relaxation volume is by how much the defect would swell the crystal at a fixed shape (which the bulk modulus also assumes), and directions are on the conventional cell's three axes.", "known_errors": "Against measurements, the main method's activation energies with equilibrium vacancies, taken at a pure element's chemical potential or midway between the two and not at these records' narrower limits, were 51% off on average (2.25 eV, and at worst 101% too high, for Mo in MoSi₂) for 10 cases in TiC, ZrC, NbC, NiAl, MoSi₂, TiSi₂, CoSi₂ and TiN, and 9 were too high. That misses our mark for the values. The other functionals erred alike. The cell's size and the search's limits explain a part. The rest, which wasn't tested, is probably that real samples are off stoichiometry, and diffuse by clusters of defects or along boundaries. So diffusion in a real film may be many decades faster. The barrier wasn't checked apart from the other terms. In tests, a final mesh 1.6 times as dense moved 9 barriers by 0.01 eV on average (0.4% of their size, and 0.03 eV at most), and 21 vacancies' formation energies by 0.03 eV on average (1.4% of their size, and 0.13 eV at most). Cells of twice the size moved 14 barriers by 0.09 eV on average (3.0% of their size, and 0.39 eV at most), and 12 vacancies' formation energies by 0.07 eV on average (2.3% of their size, and 0.29 eV at most). VASP in our DFT code's place moved 7 barriers by 0.01 eV on average (0.3% of their size, and 0.02 eV at most), and 4 vacancies' formation energies by 0.01 eV on average (0.3% of their size, and 0.02 eV at most). The search can miss a lower path or form. Of 53 routes that a test searched again, twice as hard and with other potentials, 4 ended with a saddle or a resting form over 0.1 eV lower, and 2 with one that much higher, by up to 23% of the barrier. Binding energies are less sure in proportion. The denser mesh moved 7 of them by 0.03 eV on average (9% of their size, and 0.06 eV at most), and the larger cells moved 10 by 0.04 eV (10%, and 0.14 eV at most).", "host": {"name": "TiB₂", "structure": "AlB₂ type", "space_group": "P6/mmm (191)", "r²SCAN lattice constants, Å": [3.025, 3.025, 3.222], "r²SCAN bulk modulus, GPa": 263, "supercell": "192 sites, at least 12.1 Å from their images", "formation energy, eV per atom": {"r²SCAN": -1.12, "PBEsol": -1.13, "RPBE": -1.04, "optB86b-vdW": -1.1}, "r²SCAN mean Bader charges, e": {"Ti": 1.54, "B": -0.77}, "r²SCAN chemical potentials, in eV from the pure elements'": {"Ti-rich": {"Ti": 0.0, "B": -1.68}, "B-rich": {"Ti": -3.36, "B": 0.0}}}, "values": {"migration barrier, eV": {"r²SCAN": 7.35, "PBEsol": 7.49, "RPBE": 7.06, "optB86b-vdW": 7.2}, "vacancy's formation energy, eV": {"against pure Ti": {"r²SCAN": 5.19, "PBEsol": 5.6, "RPBE": 4.92, "optB86b-vdW": 5.27}, "Ti-rich": {"r²SCAN": 5.19, "PBEsol": 5.6, "RPBE": 4.92, "optB86b-vdW": 5.27}, "B-rich": {"r²SCAN": 1.82, "PBEsol": 2.21, "RPBE": 1.81, "optB86b-vdW": 1.98}}, "activation energy with equilibrium vacancies, eV": {"Ti-rich": {"r²SCAN": 12.26, "PBEsol": 12.82, "RPBE": 11.73, "optB86b-vdW": 12.22}, "B-rich": {"r²SCAN": 8.9, "PBEsol": 9.43, "RPBE": 8.62, "optB86b-vdW": 8.93}}, "binding energy of the lowest pair, eV": {"r²SCAN": 0.28, "PBEsol": 0.26, "RPBE": 0.25, "optB86b-vdW": 0.26}, "activation energy at a fixed concentration of vacancies, eV": {"r²SCAN": 7.07, "PBEsol": 7.22, "RPBE": 6.81, "optB86b-vdW": 6.94}, "r²SCAN binding energy of a pair 5.24 Å apart, partly with the quicker settings, eV": 0.11, "the path's highest hop that moves the guest": {"in which": "the guest moves 2.99 Å", "its top over the lowest pair, eV": {"r²SCAN": 7.35, "PBEsol": 7.49, "RPBE": 7.06, "optB86b-vdW": 7.2}}, "directions": "That barrier is for travel within the (0 0 1) plane or any equivalent. A vacancy that goes further than 5.5 Å from the guest wasn't tried, and might open more directions at that barrier.", "migration barrier in all three dimensions (an upper bound), eV": {"r²SCAN": 10.63, "PBEsol": 10.69, "RPBE": 10.08, "optB86b-vdW": 10.42}, "agreement": "r²SCAN, PBEsol, RPBE and optB86b-vdW put the migration barrier from 7.06 to 7.49 eV, a spread of 6% of r²SCAN's value."}, "rates": {"about": "Each is log₁₀ of a rate in s⁻¹, as ν exp(−E/kT) with that functional's energy. ν is 6.5 THz, the frequency in a sine-shaped well of the limiting hop's r²SCAN height, length and mass. That leaves out the entropy and the number of equivalent hops, which can add two or more decades, and an error of 0.1 eV is 0.75 decades at 400 °C.", "one pair's passages over the highest saddle": {"100 °C": {"r²SCAN": -86.5, "PBEsol": -88.3, "RPBE": -82.6, "optB86b-vdW": -84.5}, "400 °C": {"r²SCAN": -42.2, "PBEsol": -43.2, "RPBE": -40.1, "optB86b-vdW": -41.1}, "800 °C": {"r²SCAN": -21.7, "PBEsol": -22.3, "RPBE": -20.4, "optB86b-vdW": -21.0}}}, "the lowest form, in r²SCAN": {"form": "The guest is on a site of Ti, 0.02 Å from its centre. Empty site: Ti (3.0 Å from the guest).", "guest's nearest atoms' distances, Å": {"B": [2.38, 2.38, 2.38, 2.38, 2.4, 2.4, 2.4, 2.4, 2.41, 2.41, 2.41, 2.41], "Ti": [3.01, 3.01, 3.03, 3.03, 3.04]}, "guest's Bader charge, e": 1.47, "guest's Bader volume, Å³": 11.3, "guest's moment, μB": 0.0, "relaxation volume, Å³": 0.2, "atoms around the guest (x y z from it, Å)": "B 1.52 -0.87 -1.61; B 1.52 -0.87 1.61; B 1.52 0.87 -1.61; B 1.52 0.87 1.61; B -0.01 1.75 -1.64; B -0.01 1.75 1.64; B -0.01 -1.75 1.64; B -0.01 -1.75 -1.64; B -1.54 -0.88 -1.63; B -1.54 0.88 -1.63; B -1.54 -0.88 1.64; B -1.54 0.88 1.64; Ti 1.51 -2.61 0.00; Ti 1.51 2.61 0.00; Ti -1.53 2.62 0.00; Ti -1.53 -2.62 0.00; Ti -3.04 0.00 0.00; Ti -0.01 0.00 -3.22; Ti -0.01 0.00 3.22"}, "the highest saddle, in r²SCAN": {"on a hop in which": "the guest moves 2.99 Å", "guest's nearest atoms' distances, Å": {"B": [2.14, 2.14, 2.14, 2.14], "Ti": [2.68, 2.68]}, "guest's Bader charge, e": 1.32, "guest's Bader volume, Å³": 13.3, "guest's moment, μB": 0.0, "relaxation volume, Å³": 6.2, "atoms around the guest (x y z from it, Å)": "B 0.00 0.93 1.93; B 0.00 0.93 -1.93; B 0.00 -0.93 1.93; B 0.00 -0.93 -1.93; Ti 0.00 2.68 0.00; Ti 0.00 -2.68 0.00; B -1.49 1.71 1.61; B 1.49 -1.72 1.61; B -1.49 1.71 -1.61; B 1.49 1.71 1.61; B 1.49 -1.72 -1.61; B -1.49 -1.72 1.61; B 1.50 1.71 -1.61; B -1.50 -1.72 -1.61"}, "path": {"about": "Energies here are r²SCAN's with the quicker settings, over form A, which is the lowest with the final ones. These hops can be repeated without end, and each round advances the guest by 1.51 Å along [0 1 0] on average.", "forms": {"A": {"energy, eV": 0.0, "form": "The guest is on a site of Ti, 0.02 Å from its centre. Empty site: Ti (3.0 Å from the guest)."}, "B": {"energy, eV": 0.16, "form": "The guest is on a site of Ti, 0.0 Å from its centre. Empty site: Ti (5.2 Å from the guest)."}}, "hops": [{"from": "A", "to": "B", "in which": "an atom of Ti moves 2.99 Å", "top, eV": 6.09}, {"from": "B", "to": "A", "in which": "an atom of Ti moves 2.99 Å", "top, eV": 6.09}, {"from": "A", "to": "A", "in which": "the guest moves 2.99 Å", "top, eV": 7.3}]}, "run_times": ["r²SCAN relaxation of the perfect supercell, in our DFT code (192 atoms): 76 s on 16 vCPUs (AMD EPYC).", "r²SCAN single points at the full cutoff, on the fine mesh with a search for lower electronic states, and on the coarse mesh, in our DFT code, 2 runs (191 to 192 atoms): 804 to 831 s each on 16 vCPUs (AMD EPYC, Intel Xeon).", "single points in PBEsol, RPBE, optB86b-vdW, in our DFT code, 2 runs (191 to 192 atoms): 163 to 170 s each on 8 vCPUs (AMD EPYC).", "relaxations of a reference crystal or molecule in each functional, in our DFT code, 8 runs (1 to 36 atoms): 5 to 49 s each on 8 vCPUs (AMD EPYC).", "a search for forms and paths with the learned potential PET-OMat-S 1.0, which only proposes structures (191 atoms): 902 s on 8 vCPUs (AMD EPYC).", "a stretch of the search for the lowest path, which is many r²SCAN relaxations and elastic bands, in our DFT code (191 atoms): 89 s on one H100.", "r²SCAN single points at the full cutoff, on the fine mesh with a search for lower electronic states, and on the coarse mesh, in our DFT code, 5 runs (191 to 192 atoms): 29 to 35 s each on one H100.", "single points in PBEsol, RPBE, optB86b-vdW, in our DFT code, 2 runs (191 to 192 atoms): 10 to 27 s each on one H100.", "a search for single sites' forms with the learned potential PET-OMat-S 1.0, which only proposes structures, 2 runs (191 to 192 atoms): 95 to 612 s each on 4 vCPUs (AMD EPYC).", "r²SCAN relaxations of one site, in our DFT code, 2 runs (191 to 192 atoms): 74 to 241 s each on 8 vCPUs (AMD EPYC, AMD EPYC 9755)."]}